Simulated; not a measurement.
{"formula": "NiIr5S8", "space_group": "F-43m", "property": "Mössbauer parameters", "of": {"nucleus": "193Ir"}, "method": {"name": "r²SCAN", "program": "dft", "known_error": "These runs use's own PAW data, which differ from the ground state's."}, "notes": ["Spin–orbit coupling is left out, which can move the gradients at and beside Ir. In our tests it moved some heavy elements' by next to nothing, and Bi's in Bi₂Se₃ by over half."], "structure": {"cell": {"a": 9.768}, "sites": [["Ni", "4a", 0, 0, 0], ["Ir", "4c", 0.25, 0.25, 0.25], ["Ir", "16e", 0.6272, 0.6272, 0.6272], ["S", "16e", 0.3841, 0.3841, 0.3841], ["S", "16e", 0.8695, 0.8695, 0.8695]], "relaxed_in": "r²SCAN", "starting_structure": "a calculated one from the Alexandria database"}, "values": {"sites": {"Ir1": {"isomer_shift_mm_per_s": -0.66, "quadrupole_splitting_mm_per_s": 0}, "Ir2": {"isomer_shift_mm_per_s": -0.41, "quadrupole_splitting_mm_per_s": -0.98, "Vzz_1e21_V_per_m2": -6.34, "asymmetry": 0, "Vzz_axis": "along ⟨111⟩"}}, "mean_isomer_shift_mm_per_s": -0.46}, "ground_state": {"method": "r²SCAN", "program": "dft", "energy_above_hull_meV_per_atom": 80, "magnetic_order": "none"}, "notes_on_the_results": {"notes": ["The parameters are for atoms at rest. Velocities are for the γ ray of 73 keV. The splitting has the sign of eQVzz, for the ground level's tabulated quadrupole moment Q of +751 mb (Stone, IAEA, INDC(NDS)-0833, 2021). A site's number counts its element's sites in the structure's order.", "By Löwdin's projections in the DFT code, Ir1's d orbitals hold 7.96 electrons; Ir2's d orbitals hold 7.86 electrons, and dxy + dx²−y² − (dxz + dyz)/2 − dz² is −0.12, with z along the axis of Vzz. These counts move charge from anions to cations, so they compare only between sites with like neighbours, and to about 0.03 electron. A positive imbalance makes Vzz more positive, but uneven p orbitals, which aren't counted, often outweigh it.", "The isomer shift is against Ir metal, from the density at the nucleus by a straight line that is fitted to the measured shifts of 7 sites. So few sites make the known error itself unsure, and five of them are complex ions, which we calculated in salts of our own choice."]}, "run_times": {"this_property": ["r²SCAN single point with electric field gradients (14 atoms, 9×9×9 k-mesh): 34 s on 4 vCPUs (Intel Xeon).", "r²SCAN single point with electric field gradients on a coarser k-mesh as a check (14 atoms, 7×7×7 k-mesh): 22 s on 4 vCPUs (Intel Xeon).", "r²SCAN single point (14 atoms, 7×7×7 k-mesh): 25 s on 4 vCPUs (AMD EPYC).", "Together these used 5.4 vCPU-minutes."]}}